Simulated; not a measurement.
{"material": "amorphous B₀.₅Sc₀.₅O₀.₉₁N₀.₃₉ on GaN", "family": "amorphous insulators on GaN and silicon carbide", "design": {"channel": "GaN", "host": "Sc", "guest": "B", "share": 0.5, "nitrogen": 0.3}, "what": "one periodic stack of amorphous B₀.₅Sc₀.₅O₀.₉₁N₀.₃₉ and GaN(0001), with two interfaces", "formula": "Ga120Sc28B28H18N144O57", "method": "Quenched from the melt with the learned potential PET-MAD, and partly relaxed in r²SCAN with the channel's inner planes held. The barriers use this stack's line-up, HSE06 edges for the channel, and dielectric-dependent PBE0 edges for the vibrating glass. The channel is two mirrored halves, whose backs are capped with hydrogen and face each other across a gap.", "check_against_measurements": {"summary": "Barriers for holes were compared with 18 photoemission values from three groups, mostly of simple oxides on GaN. A change of insulator within one group's values was 0.63 eV off, against 1.03 eV for predicting no change, but among the metal oxides alone it was hardly better than predicting no change. Barriers for electrons failed the same check (1.6 eV off, no better than no change), and oxynitrides, the interface's own dipole and the other properties are unchecked.", "properties": {"barrier for holes": {"bar": "missed, with an error in a change of 0.63 eV, where 0.5 was allowed and predicting no change gives 1.03", "least_change_taken_as_resolved": "0.65 eV"}}, "failed": {"barrier for electrons": "an error in a change of 1.63 eV, against a bar of 0.50 and 1.60 for predicting no change"}}, "known_limit": "Against 12 measured cases on GaN and SiC, ten of this method's conduction edges were within about 0.8 eV, as often high as low. MgO's was about 3 eV too low, and that of an oxide of Al and Ti 1.5 eV too high. So a change in the barrier for electrons between insulators was no better than predicting none.", "caveats": ["By our own rule, a cell is partly crystallised if its cations' strongest Bragg peak is over half a perfect crystal's. Glassy ones have 0.15 to 0.4 of it, and some lie between.", "The hybrid's gaps of these glasses can miss those of real films by about 2 eV either way. Silica's is 9.9 eV against a measured 8.9 (Afanas'ev and Stesmans, 2000), and MgO's barriers on GaN are 2.3 eV for holes and 0.1 for electrons, against a measured 1.2 and 2.8 (Supardan and colleagues, 2019)."], "quench_ps": 13.8, "partly_crystallised": false, "strongest_bragg_peak_of_the_cations": 0.13, "barriers_ev": {"electrons": 2.87, "holes": -0.523}, "r2scan_gap_at_one_k_point_ev": 0.936, "largest_force_left_ev_angstrom": 0.093, "structure_from_learned_potential": {"lattice_angstrom": [[9.567, 5.524, 0.0], [-9.567, 5.524, 0.0], [0.0, 0.0, 47.229]], "sites_fractional": [["Ga", 0.0003, 0.4872, 0.5959], ["Ga", 0.167, 0.8347, 0.5936], ["Ga", 0.9903, 0.9858, 0.5946], ["Ga", 0.1655, 0.3235, 0.5918], ["Ga", 0.3304, 0.6454, 0.5992], ["Ga", 0.3408, 0.1675, 0.5922], ["Ga", 0.5121, 0.4964, 0.5968], ["Ga", 0.6673, 0.8301, 0.5933], ["Ga", 0.4966, 0.9902, 0.5927], ["Ga", 0.6714, 0.3284, 0.5919], ["Ga", 0.8477, 0.6623, 0.5932], ["Ga", 0.8282, 0.1597, 0.5915], ["N", 0.1687, 0.6605, 0.584], ["N", 0.3351, 0.9967, 0.5801], ["N", 0.164, 0.1538, 0.5818], ["N", 0.3392, 0.4894, 0.581], ["N", 0.4931, 0.8195, 0.5827], ["N", 0.5063, 0.3323, 0.5788], ["N", 0.6756, 0.6642, 0.5819], ["N", 0.8327, 0.9969, 0.5796], ["N", 0.6626, 0.1578, 0.5787], ["N", 0.8376, 0.492, 0.5802], ["N", 0.0018, 0.8296, 0.5784], ["N", 0.9987, 0.3238, 0.5794], ["Ga", 0.1674, 0.6653, 0.5407], ["Ga", 0.3333, 0.9995, 0.5386], ["Ga", 0.1659, 0.1644, 0.5393], ["Ga", 0.3353, 0.4996, 0.5397], ["Ga", 0.4983, 0.8304, 0.5398], ["Ga", 0.5009, 0.3344, 0.5384], ["Ga", 0.6675, 0.6653, 0.5397], ["Ga", 0.8338, 0.9997, 0.5385], ["Ga", 0.666, 0.1659, 0.5379], ["Ga", 0.8341, 0.4991, 0.5388], ["Ga", 0.0001, 0.8331, 0.5382], ["Ga", 0.9998, 0.3327, 0.5384], ["N", 0.0, 0.5, 0.5255], ["N", 0.1667, 0.8333, 0.5255], ["N", 0.0, 0.0, 0.5255], ["N", 0.1667, 0.3333, 0.5255], ["N", 0.3333, 0.6667, 0.5255], ["N", 0.3333, 0.1667, 0.5255], ["N", 0.5, 0.5, 0.5255], ["N", 0.6667, 0.8333, 0.5255], ["N", 0.5, 0.0, 0.5255], ["N", 0.6667, 0.3333, 0.5255], ["N", 0.8333, 0.6667, 0.5255], ["N", 0.8333, 0.1667, 0.5255], ["Ga", 0.0, 0.5, 0.4841], ["Ga", 0.1667, 0.8333, 0.4841], ["Ga", 0.0, 0.0, 0.4841], ["Ga", 0.1667, 0.3333, 0.4841], ["Ga", 0.3333, 0.6667, 0.4841], ["Ga", 0.3333, 0.1667, 0.4841], ["Ga", 0.5, 0.5, 0.4841], ["Ga", 0.6667, 0.8333, 0.4841], ["Ga", 0.5, 0.0, 0.4841], ["Ga", 0.6667, 0.3333, 0.4841], ["Ga", 0.8333, 0.6667, 0.4841], ["Ga", 0.8333, 0.1667, 0.4841], ["N", 0.1667, 0.6667, 0.4705], ["N", 0.3333, 1.0, 0.4705], ["N", 0.1667, 0.1667, 0.4705], ["N", 0.3333, 0.5, 0.4705], ["N", 0.5, 0.8333, 0.4705], ["N", 0.5, 0.3333, 0.4705], ["N", 0.6667, 0.6667, 0.4705], ["N", 0.8333, 1.0, 0.4705], ["N", 0.6667, 0.1667, 0.4705], ["N", 0.8333, 0.5, 0.4705], ["N", 0.0, 0.8333, 0.4705], ["N", 1.0, 0.3333, 0.4705], ["Ga", 0.1667, 0.6667, 0.4291], ["Ga", 0.3333, 1.0, 0.4291], ["Ga", 0.1667, 0.1667, 0.4291], ["Ga", 0.3333, 0.5, 0.4291], ["Ga", 0.5, 0.8333, 0.4291], ["Ga", 0.5, 0.3333, 0.4291], ["Ga", 0.6667, 0.6667, 0.4291], ["Ga", 0.8333, 1.0, 0.4291], ["Ga", 0.6667, 0.1667, 0.4291], ["Ga", 0.8333, 0.5, 0.4291], ["Ga", 0.0, 0.8333, 0.4291], ["Ga", 1.0, 0.3333, 0.4291], ["N", 0.0, 0.5, 0.4156], ["N", 0.1667, 0.8333, 0.4156], ["N", 0.0, 0.0, 0.4156], ["N", 0.1667, 0.3333, 0.4156], ["N", 0.3333, 0.6667, 0.4156], ["N", 0.3333, 0.1667, 0.4156], ["N", 0.5, 0.5, 0.4156], ["N", 0.6667, 0.8333, 0.4156], ["N", 0.5, 0.0, 0.4156], ["N", 0.6667, 0.3333, 0.4156], ["N", 0.8333, 0.6667, 0.4156], ["N", 0.8333, 0.1667, 0.4156], ["Ga", 0.0, 0.5, 0.3741], ["Ga", 0.1667, 0.8333, 0.3741], ["Ga", 0.0, 0.0, 0.3741], ["Ga", 0.1667, 0.3333, 0.3741], ["Ga", 0.3333, 0.6667, 0.3741], ["Ga", 0.3333, 0.1667, 0.3741], ["Ga", 0.5, 0.5, 0.3741], ["Ga", 0.6667, 0.8333, 0.3741], ["Ga", 0.5, 0.0, 0.3741], ["Ga", 0.6667, 0.3333, 0.3741], ["Ga", 0.8333, 0.6667, 0.3741], ["Ga", 0.8333, 0.1667, 0.3741], ["N", 0.1667, 0.6667, 0.3606], ["N", 0.3333, 1.0, 0.3606], ["N", 0.1667, 0.1667, 0.3606], ["N", 0.3333, 0.5, 0.3606], ["N", 0.5, 0.8333, 0.3606], ["N", 0.5, 0.3333, 0.3606], ["N", 0.6667, 0.6667, 0.3606], ["N", 0.8333, 1.0, 0.3606], ["N", 0.6667, 0.1667, 0.3606], ["N", 0.8333, 0.5, 0.3606], ["N", 0.0, 0.8333, 0.3606], ["N", 1.0, 0.3333, 0.3606], ["H", 0.3333, 1.0, 0.339], ["H", 0.1667, 0.1667, 0.339], ["H", 0.3333, 0.5, 0.339], ["H", 0.5, 0.8333, 0.339], ["H", 0.6667, 0.6667, 0.339], ["H", 0.6667, 0.1667, 0.339], ["H", 0.8333, 0.5, 0.339], ["H", 0.0, 0.8333, 0.339], ["H", 1.0, 0.3333, 0.339], ["Ga", 0.0068, 0.5057, 0.0027], ["Ga", 0.164, 0.8281, 0.0002], ["Ga", 0.9972, 0.9985, 0.0007], ["Ga", 0.1703, 0.3341, 0.007], ["Ga", 0.3437, 0.6706, 0.998], ["Ga", 0.3412, 0.1629, 0.9947], ["Ga", 0.5064, 0.5079, 0.9999], ["Ga", 0.6707, 0.8422, 0.0011], ["Ga", 0.5007, 0.0017, 0.0026], ["Ga", 0.6689, 0.3352, 0.9996], ["Ga", 0.8312, 0.6701, 0.0014], ["Ga", 0.835, 0.1691, 0.9991], ["N", 0.1761, 0.6692, 0.0136], ["N", 0.3288, 0.9975, 0.0131], ["N", 0.1722, 0.1652, 0.0107], ["N", 0.3369, 0.5006, 0.0139], ["N", 0.5042, 0.8376, 0.0146], ["N", 0.5005, 0.3346, 0.012], ["N", 0.6682, 0.6742, 0.0148], ["N", 0.838, 0.0077, 0.0146], ["N", 0.6695, 0.1703, 0.0138], ["N", 0.8358, 0.5032, 0.0135], ["N", 0.0011, 0.834, 0.0138], ["N", 0.0034, 0.3361, 0.014], ["Ga", 0.1693, 0.6679, 0.055], ["Ga", 0.3324, 1.0, 0.0547], ["Ga", 0.1681, 0.1645, 0.0549], ["Ga", 0.3358, 0.5024, 0.0557], ["Ga", 0.5006, 0.8336, 0.0554], ["Ga", 0.4996, 0.333, 0.054], ["Ga", 0.6668, 0.6679, 0.0556], ["Ga", 0.8334, 0.001, 0.0554], ["Ga", 0.6674, 0.1674, 0.0551], ["Ga", 0.8327, 0.5001, 0.0552], ["Ga", 0.0002, 0.8329, 0.0552], ["Ga", 0.9987, 0.3331, 0.056], ["N", 0.0, 0.5, 0.0685], ["N", 0.1667, 0.8333, 0.0685], ["N", 0.0, 0.0, 0.0685], ["N", 0.1667, 0.3333, 0.0685], ["N", 0.3333, 0.6667, 0.0685], ["N", 0.3333, 0.1667, 0.0685], ["N", 0.5, 0.5, 0.0685], ["N", 0.6667, 0.8333, 0.0685], ["N", 0.5, 0.0, 0.0685], ["N", 0.6667, 0.3333, 0.0685], ["N", 0.8333, 0.6667, 0.0685], ["N", 0.8333, 0.1667, 0.0685], ["Ga", 0.0, 0.5, 0.11], ["Ga", 0.1667, 0.8333, 0.11], ["Ga", 0.0, 0.0, 0.11], ["Ga", 0.1667, 0.3333, 0.11], ["Ga", 0.3333, 0.6667, 0.11], ["Ga", 0.3333, 0.1667, 0.11], ["Ga", 0.5, 0.5, 0.11], ["Ga", 0.6667, 0.8333, 0.11], ["Ga", 0.5, 0.0, 0.11], ["Ga", 0.6667, 0.3333, 0.11], ["Ga", 0.8333, 0.6667, 0.11], ["Ga", 0.8333, 0.1667, 0.11], ["N", 0.1667, 0.6667, 0.1235], ["N", 0.3333, 1.0, 0.1235], ["N", 0.1667, 0.1667, 0.1235], ["N", 0.3333, 0.5, 0.1235], ["N", 0.5, 0.8333, 0.1235], ["N", 0.5, 0.3333, 0.1235], ["N", 0.6667, 0.6667, 0.1235], ["N", 0.8333, 1.0, 0.1235], ["N", 0.6667, 0.1667, 0.1235], ["N", 0.8333, 0.5, 0.1235], ["N", 0.0, 0.8333, 0.1235], ["N", 1.0, 0.3333, 0.1235], ["Ga", 0.1667, 0.6667, 0.165], ["Ga", 0.3333, 1.0, 0.165], ["Ga", 0.1667, 0.1667, 0.165], ["Ga", 0.3333, 0.5, 0.165], ["Ga", 0.5, 0.8333, 0.165], ["Ga", 0.5, 0.3333, 0.165], ["Ga", 0.6667, 0.6667, 0.165], ["Ga", 0.8333, 1.0, 0.165], ["Ga", 0.6667, 0.1667, 0.165], ["Ga", 0.8333, 0.5, 0.165], ["Ga", 0.0, 0.8333, 0.165], ["Ga", 1.0, 0.3333, 0.165], ["N", 0.0, 0.5, 0.1785], ["N", 0.1667, 0.8333, 0.1785], ["N", 0.0, 0.0, 0.1785], ["N", 0.1667, 0.3333, 0.1785], ["N", 0.3333, 0.6667, 0.1785], ["N", 0.3333, 0.1667, 0.1785], ["N", 0.5, 0.5, 0.1785], ["N", 0.6667, 0.8333, 0.1785], ["N", 0.5, 0.0, 0.1785], ["N", 0.6667, 0.3333, 0.1785], ["N", 0.8333, 0.6667, 0.1785], ["N", 0.8333, 0.1667, 0.1785], ["Ga", 0.0, 0.5, 0.22], ["Ga", 0.1667, 0.8333, 0.22], ["Ga", 0.0, 0.0, 0.22], ["Ga", 0.1667, 0.3333, 0.22], ["Ga", 0.3333, 0.6667, 0.22], ["Ga", 0.3333, 0.1667, 0.22], ["Ga", 0.5, 0.5, 0.22], ["Ga", 0.6667, 0.8333, 0.22], ["Ga", 0.5, 0.0, 0.22], ["Ga", 0.6667, 0.3333, 0.22], ["Ga", 0.8333, 0.6667, 0.22], ["Ga", 0.8333, 0.1667, 0.22], ["N", 0.1667, 0.6667, 0.2335], ["N", 0.3333, 1.0, 0.2335], ["N", 0.1667, 0.1667, 0.2335], ["N", 0.3333, 0.5, 0.2335], ["N", 0.5, 0.8333, 0.2335], ["N", 0.5, 0.3333, 0.2335], ["N", 0.6667, 0.6667, 0.2335], ["N", 0.8333, 1.0, 0.2335], ["N", 0.6667, 0.1667, 0.2335], ["N", 0.8333, 0.5, 0.2335], ["N", 0.0, 0.8333, 0.2335], ["N", 1.0, 0.3333, 0.2335], ["H", 0.3333, 1.0, 0.2551], ["H", 0.1667, 0.1667, 0.2551], ["H", 0.3333, 0.5, 0.2551], ["H", 0.5, 0.8333, 0.2551], ["H", 0.6667, 0.6667, 0.2551], ["H", 0.6667, 0.1667, 0.2551], ["H", 0.8333, 0.5, 0.2551], ["H", 0.0, 0.8333, 0.2551], ["H", 1.0, 0.3333, 0.2551], ["B", 0.4241, 0.053, 0.9469], ["Sc", 0.2713, 0.2042, 0.6942], ["O", 0.5117, 0.6767, 0.9205], ["O", 0.6954, 0.8477, 0.6314], ["O", 0.4038, 0.7905, 0.7465], ["Sc", 0.6756, 0.7445, 0.8928], ["B", 0.9981, 0.8272, 0.7749], ["B", 0.8032, 0.873, 0.788], ["O", 0.4789, 0.2593, 0.7788], ["B", 0.043, 0.6465, 0.9493], ["B", 0.2354, 0.7662, 0.6779], ["N", 0.6831, 0.5579, 0.919], ["Sc", 0.4952, 0.4085, 0.8613], ["B", 0.6486, 0.155, 0.6341], ["N", 0.7029, 0.7261, 0.7935], ["O", 0.8752, 0.3403, 0.6865], ["N", 0.9226, 0.1678, 0.8384], ["O", 0.073, 0.3519, 0.7901], ["O", 0.4464, 0.7324, 0.7991], ["Sc", 0.5339, 0.0828, 0.8291], ["N", 0.1548, 0.1687, 0.8528], ["O", 0.5203, 0.0329, 0.6327], ["Sc", 0.4647, 0.8687, 0.7072], ["B", 0.2547, 0.4305, 0.6452], ["B", 0.7489, 0.6285, 0.7868], ["O", 0.5877, 0.5944, 0.7356], ["O", 0.1091, 0.4547, 0.7459], ["N", 0.5727, 0.4647, 0.6339], ["B", 0.682, 0.6004, 0.9472], ["N", 0.3598, 0.7659, 0.6694], ["Sc", 0.6414, 0.2679, 0.6928], ["Sc", 0.8628, 0.1766, 0.7934], ["N", 0.3503, 0.9643, 0.8038], ["Sc", 0.8248, 0.554, 0.8941], ["Sc", 0.0947, 0.8504, 0.7196], ["N", 0.3585, 0.3997, 0.7177], ["O", 0.6899, 0.1932, 0.8031], ["O", 0.9762, 0.42, 0.6329], ["O", 0.6542, 0.8612, 0.7246], ["B", 0.8282, 0.9183, 0.9494], ["O", 0.6792, 0.3464, 0.9599], ["B", 0.4517, 0.4887, 0.7395], ["N", 0.8895, 0.6804, 0.7767], ["O", 0.5766, 0.9364, 0.8398], ["N", 0.9493, 0.9252, 0.7821], ["N", 0.1485, 0.9531, 0.8357], ["B", 0.0834, 0.9512, 0.6444], ["B", 0.6744, 0.5527, 0.6547], ["Sc", 0.5912, 0.7621, 0.8281], ["O", 0.7825, 0.8787, 0.8568], ["Sc", 0.6854, 0.7201, 0.7025], ["O", 0.8049, 0.6752, 0.9623], ["B", 0.0446, 0.1794, 0.8441], ["O", 0.166, 0.0515, 0.6633], ["Sc", 0.2898, 0.0742, 0.7653], ["O", 0.4904, 0.9982, 0.9635], ["B", 0.3734, 0.482, 0.6925], ["O", 0.4658, 0.3821, 0.8201], ["O", 0.4164, 0.0069, 0.9191], ["Sc", 0.6849, 0.3046, 0.7686], ["O", 0.7475, 0.9592, 0.7889], ["O", 0.9914, 0.6378, 0.9228], ["O", 0.1477, 0.3161, 0.6314], ["O", 0.9339, 0.6513, 0.6289], ["O", 0.704, 0.8924, 0.9619], ["Sc", 0.1881, 0.3261, 0.7566], ["O", 0.3678, 0.1452, 0.8555], ["O", 0.6609, 0.4818, 0.7875], ["O", 0.6521, 0.1736, 0.866], ["O", 0.9578, 0.9663, 0.9623], ["B", 0.2314, 0.1002, 0.8466], ["O", 0.7483, 0.7024, 0.6575], ["N", 0.272, 0.8857, 0.6963], ["O", 0.6825, 0.4046, 0.8656], ["B", 0.9244, 0.593, 0.7601], ["O", 0.9785, 0.6241, 0.7331], ["Sc", 0.9884, 0.8339, 0.9273], ["O", 0.7143, 0.4939, 0.6759], ["Sc", 0.3478, 0.0186, 0.6597], ["O", 0.3944, 0.4902, 0.7653], ["B", 0.0997, 0.4726, 0.7762], ["O", 0.8012, 0.3472, 0.8995], ["B", 0.9376, 0.99, 0.6963], ["B", 0.709, 0.3028, 0.8765], ["B", 0.5367, 0.3166, 0.6351], ["B", 0.3928, 0.6606, 0.6626], ["O", 0.0102, 0.5216, 0.9625], ["B", 0.2398, 0.9426, 0.8187], ["Sc", 0.7869, 0.0714, 0.7232], ["O", 0.1397, 0.5955, 0.7884], ["Sc", 0.8962, 0.498, 0.6596], ["Sc", 0.5216, 0.8659, 0.9332], ["N", 0.9468, 0.9226, 0.6343], ["O", 0.8313, 0.8789, 0.9223], ["Sc", 0.9847, 0.9255, 0.8636], ["O", 0.1163, 0.9793, 0.9009], ["N", 0.1341, 0.869, 0.7642], ["N", 0.3327, 0.5732, 0.637], ["N", 0.0881, 0.6763, 0.6682], ["B", 0.0605, 0.7348, 0.644], ["O", 0.8542, 0.2053, 0.9613], ["O", 0.1095, 0.7784, 0.9612], ["Sc", 0.3004, 0.7748, 0.7816], ["O", 0.8058, 0.2157, 0.7513], ["Sc", 0.5394, 0.7279, 0.7633], ["O", 0.2697, 0.3887, 0.6726], ["O", 0.7009, 0.3576, 0.728], ["N", 0.9141, 0.8654, 0.7052], ["O", 0.401, 0.207, 0.6302], ["Sc", 0.9495, 0.2481, 0.6572], ["B", 0.5236, 0.377, 0.796], ["N", 0.3742, 0.1471, 0.9548], ["N", 0.6574, 0.2912, 0.6356], ["Sc", 0.5156, 0.3575, 0.9378], ["Sc", 0.7371, 0.0359, 0.8653], ["O", 0.5545, 0.613, 0.8597], ["O", 0.4246, 0.3083, 0.9008], ["O", 0.893, 0.7481, 0.8843], ["O", 0.6206, 0.0733, 0.7022], ["N", 0.9407, 0.1113, 0.6904], ["O", 0.8844, 0.4609, 0.7698], ["O", 0.1736, 0.1523, 0.7801], ["O", 0.9822, 0.1308, 0.7554], ["O", 0.7719, 0.1469, 0.6319], ["Sc", 0.321, 0.1012, 0.8999], ["B", 0.0345, 0.067, 0.772], ["Sc", 0.9196, 0.4119, 0.7287], ["Sc", 0.8409, 0.346, 0.942], ["N", 0.4642, 0.6242, 0.685], ["B", 0.4689, 0.624, 0.9475], ["O", 0.4402, 0.1944, 0.6844], ["O", 0.6425, 0.9243, 0.8996], ["N", 0.5343, 0.5415, 0.9599], ["B", 0.7997, 0.8283, 0.6407], ["N", 0.1572, 0.8766, 0.6333], ["N", 0.3922, 0.6795, 0.9605], ["O", 0.2191, 0.0819, 0.7269]]}, "structure_after_r2scan": {"lattice_angstrom": [[9.567, 5.524, 0.0], [-9.567, 5.524, 0.0], [0.0, 0.0, 47.229]], "sites_fractional": [["Ga", 0.9985, 0.491, 0.5964], ["Ga", 0.1646, 0.8392, 0.5943], ["Ga", 0.9873, 0.9883, 0.595], ["Ga", 0.1641, 0.327, 0.5924], ["Ga", 0.3276, 0.6509, 0.5988], ["Ga", 0.3387, 0.17, 0.5926], ["Ga", 0.5092, 0.4988, 0.5967], ["Ga", 0.6644, 0.8329, 0.5931], ["Ga", 0.4964, 0.9946, 0.5932], ["Ga", 0.6697, 0.3316, 0.5926], ["Ga", 0.8451, 0.6659, 0.5933], ["Ga", 0.8273, 0.1631, 0.5926], ["N", 0.166, 0.6648, 0.5837], ["N", 0.334, 0.9996, 0.5802], ["N", 0.1624, 0.157, 0.5819], ["N", 0.3375, 0.4934, 0.5812], ["N", 0.4914, 0.8237, 0.5823], ["N", 0.5049, 0.3348, 0.5789], ["N", 0.6733, 0.667, 0.5818], ["N", 0.8309, 0.0002, 0.5797], ["N", 0.6626, 0.1617, 0.5789], ["N", 0.8358, 0.4952, 0.5802], ["N", 1.0, 0.8332, 0.5785], ["N", 0.9973, 0.3271, 0.5798], ["Ga", 0.1669, 0.6662, 0.5409], ["Ga", 0.3332, 0.9998, 0.539], ["Ga", 0.1656, 0.1648, 0.5397], ["Ga", 0.335, 0.4999, 0.5399], ["Ga", 0.4978, 0.8311, 0.54], ["Ga", 0.501, 0.3345, 0.5386], ["Ga", 0.6674, 0.6658, 0.5399], ["Ga", 0.8338, 0.0005, 0.5388], ["Ga", 0.6661, 0.1663, 0.5383], ["Ga", 0.834, 0.4994, 0.5391], ["Ga", 0.0001, 0.8335, 0.5384], ["Ga", 0.9994, 0.333, 0.5389], ["N", 0.0, 0.5, 0.5255], ["N", 0.1667, 0.8333, 0.5255], ["N", 0.0, 0.0, 0.5255], ["N", 0.1667, 0.3333, 0.5255], ["N", 0.3333, 0.6667, 0.5255], ["N", 0.3333, 0.1667, 0.5255], ["N", 0.5, 0.5, 0.5255], ["N", 0.6667, 0.8333, 0.5255], ["N", 0.5, 0.0, 0.5255], ["N", 0.6667, 0.3333, 0.5255], ["N", 0.8333, 0.6667, 0.5255], ["N", 0.8333, 0.1667, 0.5255], ["Ga", 0.0, 0.5, 0.4841], ["Ga", 0.1667, 0.8333, 0.4841], ["Ga", 0.0, 0.0, 0.4841], ["Ga", 0.1667, 0.3333, 0.4841], ["Ga", 0.3333, 0.6667, 0.4841], ["Ga", 0.3333, 0.1667, 0.4841], ["Ga", 0.5, 0.5, 0.4841], ["Ga", 0.6667, 0.8333, 0.4841], ["Ga", 0.5, 0.0, 0.4841], ["Ga", 0.6667, 0.3333, 0.4841], ["Ga", 0.8333, 0.6667, 0.4841], ["Ga", 0.8333, 0.1667, 0.4841], ["N", 0.1667, 0.6667, 0.4705], ["N", 0.3333, 1.0, 0.4705], ["N", 0.1667, 0.1667, 0.4705], ["N", 0.3333, 0.5, 0.4705], ["N", 0.5, 0.8333, 0.4705], ["N", 0.5, 0.3333, 0.4705], ["N", 0.6667, 0.6667, 0.4705], ["N", 0.8333, 1.0, 0.4705], ["N", 0.6667, 0.1667, 0.4705], ["N", 0.8333, 0.5, 0.4705], ["N", 0.0, 0.8333, 0.4705], ["N", 1.0, 0.3333, 0.4705], ["Ga", 0.1667, 0.6667, 0.4291], ["Ga", 0.3333, 1.0, 0.4291], ["Ga", 0.1667, 0.1667, 0.4291], ["Ga", 0.3333, 0.5, 0.4291], ["Ga", 0.5, 0.8333, 0.4291], ["Ga", 0.5, 0.3333, 0.4291], ["Ga", 0.6667, 0.6667, 0.4291], ["Ga", 0.8333, 1.0, 0.4291], ["Ga", 0.6667, 0.1667, 0.4291], ["Ga", 0.8333, 0.5, 0.4291], ["Ga", 0.0, 0.8333, 0.4291], ["Ga", 1.0, 0.3333, 0.4291], ["N", 0.0, 0.5, 0.4156], ["N", 0.1667, 0.8333, 0.4156], ["N", 0.0, 0.0, 0.4156], ["N", 0.1667, 0.3333, 0.4156], ["N", 0.3333, 0.6667, 0.4156], ["N", 0.3333, 0.1667, 0.4156], ["N", 0.5, 0.5, 0.4156], ["N", 0.6667, 0.8333, 0.4156], ["N", 0.5, 0.0, 0.4156], ["N", 0.6667, 0.3333, 0.4156], ["N", 0.8333, 0.6667, 0.4156], ["N", 0.8333, 0.1667, 0.4156], ["Ga", 0.0, 0.5, 0.3741], ["Ga", 0.1667, 0.8333, 0.3741], ["Ga", 0.0, 0.0, 0.3741], ["Ga", 0.1667, 0.3333, 0.3741], ["Ga", 0.3333, 0.6667, 0.3741], ["Ga", 0.3333, 0.1667, 0.3741], ["Ga", 0.5, 0.5, 0.3741], ["Ga", 0.6667, 0.8333, 0.3741], ["Ga", 0.5, 0.0, 0.3741], ["Ga", 0.6667, 0.3333, 0.3741], ["Ga", 0.8333, 0.6667, 0.3741], ["Ga", 0.8333, 0.1667, 0.3741], ["N", 0.1667, 0.6667, 0.3606], ["N", 0.3333, 1.0, 0.3606], ["N", 0.1667, 0.1667, 0.3606], ["N", 0.3333, 0.5, 0.3606], ["N", 0.5, 0.8333, 0.3606], ["N", 0.5, 0.3333, 0.3606], ["N", 0.6667, 0.6667, 0.3606], ["N", 0.8333, 1.0, 0.3606], ["N", 0.6667, 0.1667, 0.3606], ["N", 0.8333, 0.5, 0.3606], ["N", 0.0, 0.8333, 0.3606], ["N", 1.0, 0.3333, 0.3606], ["H", 0.3333, 1.0, 0.339], ["H", 0.1667, 0.1667, 0.339], ["H", 0.3333, 0.5, 0.339], ["H", 0.5, 0.8333, 0.339], ["H", 0.6667, 0.6667, 0.339], ["H", 0.6667, 0.1667, 0.339], ["H", 0.8333, 0.5, 0.339], ["H", 0.0, 0.8333, 0.339], ["H", 1.0, 0.3333, 0.339], ["Ga", 0.0041, 0.5068, 0.0019], ["Ga", 0.1608, 0.8291, 0.9994], ["Ga", 0.9943, 0.9995, 0.0002], ["Ga", 0.1679, 0.3352, 0.0067], ["Ga", 0.3397, 0.6711, 0.998], ["Ga", 0.3396, 0.1649, 0.9949], ["Ga", 0.504, 0.5097, 0.9997], ["Ga", 0.6684, 0.8435, 0.0007], ["Ga", 0.4976, 0.0022, 0.0018], ["Ga", 0.6665, 0.3366, 0.9991], ["Ga", 0.8285, 0.671, 0.0008], ["Ga", 0.8323, 0.1709, 0.9985], ["N", 0.1726, 0.6704, 0.0135], ["N", 0.3263, 0.9977, 0.0131], ["N", 0.1695, 0.1661, 0.0109], ["N", 0.3346, 0.5014, 0.0141], ["N", 0.502, 0.839, 0.0144], ["N", 0.4992, 0.3368, 0.0122], ["N", 0.6664, 0.6758, 0.0148], ["N", 0.8358, 0.0095, 0.0144], ["N", 0.6663, 0.1709, 0.0135], ["N", 0.834, 0.5045, 0.0134], ["N", 0.9985, 0.8351, 0.0136], ["N", 0.0013, 0.3378, 0.0139], ["Ga", 0.1687, 0.6681, 0.0547], ["Ga", 0.3319, 0.9996, 0.0544], ["Ga", 0.1679, 0.1646, 0.0545], ["Ga", 0.3356, 0.5023, 0.0555], ["Ga", 0.5005, 0.8341, 0.0551], ["Ga", 0.4996, 0.3334, 0.0538], ["Ga", 0.6667, 0.6682, 0.0554], ["Ga", 0.8332, 0.0012, 0.0551], ["Ga", 0.6667, 0.1674, 0.0547], ["Ga", 0.8324, 0.5003, 0.0548], ["Ga", 0.9999, 0.8331, 0.0549], ["Ga", 0.9983, 0.3333, 0.0557], ["N", 0.0, 0.5, 0.0685], ["N", 0.1667, 0.8333, 0.0685], ["N", 0.0, 0.0, 0.0685], ["N", 0.1667, 0.3333, 0.0685], ["N", 0.3333, 0.6667, 0.0685], ["N", 0.3333, 0.1667, 0.0685], ["N", 0.5, 0.5, 0.0685], ["N", 0.6667, 0.8333, 0.0685], ["N", 0.5, 0.0, 0.0685], ["N", 0.6667, 0.3333, 0.0685], ["N", 0.8333, 0.6667, 0.0685], ["N", 0.8333, 0.1667, 0.0685], ["Ga", 0.0, 0.5, 0.11], ["Ga", 0.1667, 0.8333, 0.11], ["Ga", 0.0, 0.0, 0.11], ["Ga", 0.1667, 0.3333, 0.11], ["Ga", 0.3333, 0.6667, 0.11], ["Ga", 0.3333, 0.1667, 0.11], ["Ga", 0.5, 0.5, 0.11], ["Ga", 0.6667, 0.8333, 0.11], ["Ga", 0.5, 0.0, 0.11], ["Ga", 0.6667, 0.3333, 0.11], ["Ga", 0.8333, 0.6667, 0.11], ["Ga", 0.8333, 0.1667, 0.11], ["N", 0.1667, 0.6667, 0.1235], ["N", 0.3333, 1.0, 0.1235], ["N", 0.1667, 0.1667, 0.1235], ["N", 0.3333, 0.5, 0.1235], ["N", 0.5, 0.8333, 0.1235], ["N", 0.5, 0.3333, 0.1235], ["N", 0.6667, 0.6667, 0.1235], ["N", 0.8333, 1.0, 0.1235], ["N", 0.6667, 0.1667, 0.1235], ["N", 0.8333, 0.5, 0.1235], ["N", 0.0, 0.8333, 0.1235], ["N", 1.0, 0.3333, 0.1235], ["Ga", 0.1667, 0.6667, 0.165], ["Ga", 0.3333, 1.0, 0.165], ["Ga", 0.1667, 0.1667, 0.165], ["Ga", 0.3333, 0.5, 0.165], ["Ga", 0.5, 0.8333, 0.165], ["Ga", 0.5, 0.3333, 0.165], ["Ga", 0.6667, 0.6667, 0.165], ["Ga", 0.8333, 1.0, 0.165], ["Ga", 0.6667, 0.1667, 0.165], ["Ga", 0.8333, 0.5, 0.165], ["Ga", 0.0, 0.8333, 0.165], ["Ga", 1.0, 0.3333, 0.165], ["N", 0.0, 0.5, 0.1785], ["N", 0.1667, 0.8333, 0.1785], ["N", 0.0, 0.0, 0.1785], ["N", 0.1667, 0.3333, 0.1785], ["N", 0.3333, 0.6667, 0.1785], ["N", 0.3333, 0.1667, 0.1785], ["N", 0.5, 0.5, 0.1785], ["N", 0.6667, 0.8333, 0.1785], ["N", 0.5, 0.0, 0.1785], ["N", 0.6667, 0.3333, 0.1785], ["N", 0.8333, 0.6667, 0.1785], ["N", 0.8333, 0.1667, 0.1785], ["Ga", 0.0, 0.5, 0.22], ["Ga", 0.1667, 0.8333, 0.22], ["Ga", 0.0, 0.0, 0.22], ["Ga", 0.1667, 0.3333, 0.22], ["Ga", 0.3333, 0.6667, 0.22], ["Ga", 0.3333, 0.1667, 0.22], ["Ga", 0.5, 0.5, 0.22], ["Ga", 0.6667, 0.8333, 0.22], ["Ga", 0.5, 0.0, 0.22], ["Ga", 0.6667, 0.3333, 0.22], ["Ga", 0.8333, 0.6667, 0.22], ["Ga", 0.8333, 0.1667, 0.22], ["N", 0.1667, 0.6667, 0.2335], ["N", 0.3333, 1.0, 0.2335], ["N", 0.1667, 0.1667, 0.2335], ["N", 0.3333, 0.5, 0.2335], ["N", 0.5, 0.8333, 0.2335], ["N", 0.5, 0.3333, 0.2335], ["N", 0.6667, 0.6667, 0.2335], ["N", 0.8333, 1.0, 0.2335], ["N", 0.6667, 0.1667, 0.2335], ["N", 0.8333, 0.5, 0.2335], ["N", 0.0, 0.8333, 0.2335], ["N", 1.0, 0.3333, 0.2335], ["H", 0.3333, 1.0, 0.2551], ["H", 0.1667, 0.1667, 0.2551], ["H", 0.3333, 0.5, 0.2551], ["H", 0.5, 0.8333, 0.2551], ["H", 0.6667, 0.6667, 0.2551], ["H", 0.6667, 0.1667, 0.2551], ["H", 0.8333, 0.5, 0.2551], ["H", 0.0, 0.8333, 0.2551], ["H", 1.0, 0.3333, 0.2551], ["B", 0.4159, 0.0567, 0.9467], ["Sc", 0.2668, 0.2176, 0.6942], ["O", 0.5023, 0.6784, 0.9205], ["O", 0.6886, 0.8548, 0.631], ["O", 0.3919, 0.8046, 0.747], ["Sc", 0.6662, 0.7485, 0.8926], ["B", 0.9856, 0.8473, 0.7762], ["B", 0.7885, 0.8929, 0.7856], ["O", 0.4679, 0.2793, 0.779], ["B", 0.0352, 0.6482, 0.9487], ["B", 0.2211, 0.7773, 0.6789], ["N", 0.6776, 0.5621, 0.919], ["Sc", 0.4747, 0.4102, 0.861], ["B", 0.6473, 0.1628, 0.6344], ["N", 0.6913, 0.7479, 0.7937], ["O", 0.8674, 0.3546, 0.6873], ["N", 0.9043, 0.1695, 0.8378], ["O", 0.0559, 0.3663, 0.7911], ["O", 0.4323, 0.7433, 0.7993], ["Sc", 0.525, 0.0909, 0.8283], ["N", 0.1403, 0.1807, 0.8539], ["O", 0.5203, 0.0405, 0.6325], ["Sc", 0.4539, 0.8735, 0.7072], ["B", 0.2425, 0.4433, 0.6457], ["B", 0.7374, 0.6493, 0.7877], ["O", 0.5752, 0.6078, 0.7356], ["O", 0.0987, 0.4753, 0.7477], ["N", 0.5638, 0.4684, 0.6341], ["B", 0.6778, 0.6049, 0.947], ["N", 0.3493, 0.7904, 0.6673], ["Sc", 0.6324, 0.2744, 0.694], ["Sc", 0.8491, 0.1905, 0.7926], ["N", 0.3409, 0.98, 0.804], ["Sc", 0.8157, 0.5581, 0.8925], ["Sc", 0.0821, 0.865, 0.7211], ["N", 0.343, 0.4158, 0.7183], ["O", 0.6786, 0.208, 0.8031], ["O", 0.9718, 0.43, 0.6334], ["O", 0.6378, 0.8688, 0.7237], ["B", 0.8221, 0.9218, 0.9493], ["O", 0.6767, 0.3521, 0.9599], ["B", 0.4389, 0.5039, 0.7399], ["N", 0.8781, 0.7006, 0.7781], ["O", 0.5702, 0.9442, 0.8384], ["N", 0.9358, 0.9457, 0.7817], ["N", 0.136, 0.9679, 0.8351], ["B", 0.077, 0.9599, 0.6451], ["B", 0.6645, 0.5587, 0.655], ["Sc", 0.5694, 0.7609, 0.8286], ["O", 0.7694, 0.8825, 0.8578], ["Sc", 0.673, 0.7318, 0.7027], ["O", 0.8009, 0.6795, 0.9623], ["B", 0.0277, 0.186, 0.8442], ["O", 0.1578, 0.0593, 0.6642], ["Sc", 0.2801, 0.0925, 0.7657], ["O", 0.4808, 0.9979, 0.963], ["B", 0.3516, 0.4985, 0.6937], ["O", 0.4502, 0.4009, 0.82], ["O", 0.4056, 0.013, 0.9188], ["Sc", 0.674, 0.3251, 0.7694], ["O", 0.7292, 0.9752, 0.7804], ["O", 0.9813, 0.6373, 0.9223], ["O", 0.1441, 0.3254, 0.6314], ["O", 0.9259, 0.6587, 0.6288], ["O", 0.6979, 0.8951, 0.962], ["Sc", 0.1782, 0.3466, 0.7578], ["O", 0.3535, 0.1595, 0.8554], ["O", 0.6486, 0.5023, 0.7883], ["O", 0.6327, 0.1741, 0.8665], ["O", 0.9525, 0.9703, 0.962], ["B", 0.2163, 0.1132, 0.8462], ["O", 0.7355, 0.7082, 0.6579], ["N", 0.2565, 0.8926, 0.6978], ["O", 0.6637, 0.4059, 0.8657], ["B", 0.9124, 0.6127, 0.7616], ["O", 0.9671, 0.6437, 0.7346], ["Sc", 0.979, 0.8351, 0.9263], ["O", 0.7041, 0.5001, 0.6761], ["Sc", 0.3419, 0.0192, 0.6609], ["O", 0.3845, 0.5062, 0.7659], ["B", 0.0851, 0.4892, 0.7778], ["O", 0.7836, 0.3492, 0.8995], ["B", 0.9212, 0.9992, 0.6972], ["B", 0.6898, 0.3042, 0.8765], ["B", 0.5301, 0.3206, 0.6356], ["B", 0.3759, 0.6776, 0.6621], ["O", 0.0044, 0.524, 0.9621], ["B", 0.2286, 0.9579, 0.8183], ["Sc", 0.7742, 0.0788, 0.7265], ["O", 0.1256, 0.6113, 0.7905], ["Sc", 0.886, 0.5065, 0.6596], ["Sc", 0.5114, 0.8662, 0.9329], ["N", 0.9394, 0.9273, 0.6346], ["O", 0.8237, 0.8833, 0.9221], ["Sc", 0.9731, 0.9342, 0.8632], ["O", 0.1067, 0.9831, 0.9009], ["N", 0.1226, 0.8891, 0.7658], ["N", 0.3209, 0.5857, 0.6371], ["N", 0.0752, 0.6854, 0.6689], ["B", 0.0518, 0.7433, 0.6445], ["O", 0.8506, 0.2124, 0.9611], ["O", 0.1035, 0.78, 0.9607], ["Sc", 0.2873, 0.788, 0.7818], ["O", 0.7963, 0.2362, 0.7519], ["Sc", 0.5295, 0.7464, 0.7632], ["O", 0.2458, 0.4049, 0.674], ["O", 0.6895, 0.3725, 0.7286], ["N", 0.8984, 0.875, 0.706], ["O", 0.396, 0.2097, 0.6302], ["Sc", 0.9447, 0.2612, 0.6597], ["B", 0.5109, 0.3968, 0.7961], ["N", 0.3707, 0.1529, 0.9555], ["N", 0.6538, 0.2983, 0.6355], ["Sc", 0.511, 0.3634, 0.9372], ["Sc", 0.7244, 0.0403, 0.8649], ["O", 0.5398, 0.6164, 0.861], ["O", 0.4118, 0.3132, 0.9016], ["O", 0.8843, 0.7537, 0.884], ["O", 0.6087, 0.0822, 0.7038], ["N", 0.922, 0.1194, 0.6914], ["O", 0.8725, 0.48, 0.7708], ["O", 0.1626, 0.1702, 0.7798], ["O", 0.9759, 0.1521, 0.7543], ["O", 0.7724, 0.1572, 0.6323], ["Sc", 0.31, 0.1069, 0.8989], ["B", 0.0243, 0.086, 0.7713], ["Sc", 0.9092, 0.431, 0.7297], ["Sc", 0.8356, 0.3514, 0.941], ["N", 0.4399, 0.6416, 0.686], ["B", 0.4612, 0.6255, 0.9475], ["O", 0.4336, 0.2037, 0.684], ["O", 0.6301, 0.9269, 0.8998], ["N", 0.5299, 0.5455, 0.9599], ["B", 0.7921, 0.8349, 0.6411], ["N", 0.151, 0.8851, 0.6335], ["N", 0.3813, 0.6775, 0.9604], ["O", 0.2132, 0.0968, 0.7267]]}, "definitions": "The barrier for holes is the channel's valence edge less the insulator's, and that for electrons is the insulator's conduction edge less the channel's. By our own rule, the glass's valence edge passes over one filled level for every 20 anions, which in oxides usually puts it 0.2 to 0.7 eV under the highest, and with nitrogen can put it further. Its conduction edge passes over up to as many empty levels that are spread over fewer than ten atoms.", "run_times": ["r²SCAN and HSE06 on the channel's crystal (4 atoms): 11 s on 16 vCPUs (Intel Xeon).", "melt, quench and vibrations of the glass with PET-MAD, 6 runs (120 atoms): 2,252 to 2,642 s each on 4 vCPUs (AMD EPYC).", "r²SCAN relaxation of the glass in the DFT code, 6 runs (120 atoms): 533 to 1,695 s each on 16 vCPUs (AMD EPYC, Intel Xeon).", "levels of the glass in the DFT code, once with HSE06 and twice with dielectric-dependent PBE0, 6 runs (120 atoms): 348 to 788 s each on 16 vCPUs (Intel Xeon).", "melt and quench of the insulator on the channel with PET-MAD, 10 runs (305 atoms): 842 to 1,966 s each on 16 vCPUs (AMD EPYC, Intel Xeon).", "r²SCAN relaxation of the stack in the DFT code, 10 runs (395 atoms): 420 to 1,782 s each on 16 vCPUs (Intel Xeon)."]}